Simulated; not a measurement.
{"formula": "Sr6Te3Se2S", "space_group": "C2/m", "property": "lattice thermal conductivity", "of": {"temperature_K": 300}, "method": {"name": "the phonons' Boltzmann equation with three-phonon, four-phonon and isotope scattering, and wave-like tunnelling between branches, on forces from r²SCAN+rVV10", "program": "The DFT code, phono3py 4.13 and FourPhonon 1.3, with our own scripts for the force constants", "known_error": "In our test of r²SCAN near 300 K on 44 crystals that are bonded in three dimensions, it lay typically 13% above single crystals' measured values and 50% above polycrystals', and one in ten was off by a factor of 2."}, "notes": ["Te and Se are ordered here on sites with like surroundings, over which a real sample may mix them at random. The conductivity is the ordered model's. Scattering by disorder is left out, so the disordered alloy's may be several times lower, above all where it mixes unlike masses.", "The conductivity is a mean over directions, for the perfect lattice as it is at 0 K, whether or not that survives to this temperature.", "The force constants were fitted to the forces in 118 randomly displaced supercells, with Born charges found by perturbation theory with r²SCAN.", "The strongest bonds set the cubic forces' share, which says little of a loosely held atom.", "The carriers' medians are weighted by the heat that each mode carries, and that of the free path needn't be the product of the other two. These medians follow whichever modes still carry the heat, so more scattering can raise them.", "Branches are counted from the lowest at each wavevector.", "The phonons' mesh has 630 wavevectors, and a listed mode's share of the heat is that of all its equivalent wavevectors together. The modes nearest Γ also stand for the longer waves that the mesh misses, so their shares, and those of the lowest frequencies, depend on the mesh.", "Tunnelling between branches is in the conductivity, and is left out of the shares of the heat and of the medians.", "An element's sites are numbered in the order in which the structure lists them.", "Wavevectors q are in the reciprocal axes of the conventional cell.", "The values leave out spin–orbit coupling.", "The remaining notes are on the crystal's structure and ground state.", "The gap in r²SCAN+rVV10 is typically 20 to 30% too narrow, by our tests.", "With spin–orbit coupling a gap in r²SCAN+rVV10 is usually too narrow, so it needn't be nearer the real one than the gap without."], "values": {"conductivity_W_per_m_K": 5.4, "conductivity_by_axis_W_per_m_K": {"a": 5.7, "b": 5.4, "c": 5.2}, "principal_conductivities_W_per_m_K": [5.1, 5.4, 5.7], "isotopically_pure_conductivity_W_per_m_K": 5.5, "conductivity_in_100_nm_grains_W_per_m_K": 3.5, "conductivity_by_axis_within_one_100_nm_grain_W_per_m_K": {"a": 3.5, "b": 3.6, "c": 3.5}, "frequency_below_which_heat_is_carried_in_100_nm_grains_cm-1": {"50%": 61, "90%": 112}, "percent_of_heat_by_the_lowest_three_branches_in_100_nm_grains": 43, "lattice_thermal_diffusivity_mm2_per_s": 4.4, "isochoric_heat_capacity_MJ_per_m3_K": 1.22, "heat_carriers": {"median_free_path_nm": 36, "median_speed_km_per_s": 2.0, "median_lifetime_ps": 16, "percent_of_heat_capacity_that_carries_half_the_heat": 2.7}, "frequency_below_which_heat_is_carried_cm-1": {"50%": 48, "90%": 105}, "percent_of_heat_by_frequency_cm-1": {"0 to 20": 17, "20 to 40": 23, "40 to 60": 24, "60 to 80": 13, "80 to 100": 10, "100 to 120": 9, "over 120": 4}, "percent_of_heat_by_branch": {"1": 31, "2": 16, "3": 13, "4": 6, "5": 4, "6": 2, "7 to 36": 28}, "modes_that_carry_the_most_heat": [{"branch": 1, "at": "q = (0, 1/15, 0)", "equivalent_wavevectors": 2, "frequency_cm-1": 10, "speed_km_per_s": 2.1, "lifetime_ps": 680, "percent_of_heat": 3.1}, {"branch": 1, "at": "q = (1/3, 0, 0)", "equivalent_wavevectors": 2, "frequency_cm-1": 12, "speed_km_per_s": 2.0, "lifetime_ps": 550, "percent_of_heat": 2.9}, {"branch": 2, "at": "q = (1/3, 0, 0)", "equivalent_wavevectors": 2, "frequency_cm-1": 12, "speed_km_per_s": 2.0, "lifetime_ps": 550, "percent_of_heat": 2.9}, {"branch": 1, "at": "q = (0, 1/15, 1/7)", "equivalent_wavevectors": 4, "frequency_cm-1": 15, "speed_km_per_s": 2.0, "lifetime_ps": 330, "percent_of_heat": 2.6}, {"branch": 1, "at": "q = (1/3, 1/15, −1/7)", "equivalent_wavevectors": 4, "frequency_cm-1": 17, "speed_km_per_s": 2.0, "lifetime_ps": 280, "percent_of_heat": 2.3}, {"branch": 1, "at": "q = (1/3, 1/15, 1/7)", "equivalent_wavevectors": 4, "frequency_cm-1": 20, "speed_km_per_s": 2.0, "lifetime_ps": 160, "percent_of_heat": 1.1}, {"branch": 2, "at": "q = (0, 1/15, 1/7)", "equivalent_wavevectors": 4, "frequency_cm-1": 16, "speed_km_per_s": 2.3, "lifetime_ps": 98, "percent_of_heat": 1.1}, {"branch": 3, "at": "q = (1/3, 0, −1/7)", "equivalent_wavevectors": 2, "frequency_cm-1": 27, "speed_km_per_s": 3.8, "lifetime_ps": 56, "percent_of_heat": 1.0}], "heat_capacity_weighted_anharmonic_linewidth_percent_of_frequency": 1.1, "cubic_forces_at_classical_thermal_displacements_percent_of_harmonic": 19, "four_phonon_percent_of_heat_carrying_phonons_scattering": 10, "tunnelling_percent_of_conductivity": 4}, "structure": {"cell": {"a": 19.791, "b": 4.529, "c": 9.09, "beta": 103.54}, "sites": [["Sr", "4i", 0.1604, 0, 0.5901], ["Sr", "4i", 0.1699, 0, 0.0749], ["Sr", "4i", 0.4973, 0, 0.2646], ["Te", "2a", 0, 0, 0], ["Te", "4i", 0.3326, 0, 0.6657], ["Se", "4i", 0.334, 0, 0.1679], ["S", "2c", 0, 0, 0.5]], "relaxed_in": "r²SCAN+rVV10", "starting_structure": "a calculated one from the Alexandria database"}, "ground_state": {"method": "r²SCAN+rVV10", "program": "dft", "energy_above_hull_meV_per_atom": 27, "magnetic_order": "none"}, "notes_on_the_results": {"notes": ["The direction of the lowest principal value lies 13° from the normal to a and b.", "The conductivity would be 14% higher without four-phonon scattering, and 2% lower in the relaxation-time approximation.", "Our own correction for the longest sound waves, which phono3py's mesh samples poorly, gives 9% of the conductivity.", "The grains' walls are taken to scatter every phonon. The conductivity in grains includes 0.23 W/(m K) of tunnelling, which was calculated again with the walls' scattering added to the modes' widths. The values by axis within one grain include tunnelling.", "Tunnelling isn't calculated again for the mean values without four-phonon scattering and with one isotope of each element, but is held at 0.23 W/(m K).", "By the fitted force constants, the lowest optical mode at Γ is 51 cm⁻¹, moving the atoms mostly along c, with 45% of its kinetic energy on Sr (23% on Sr1 and 22% on Sr2), 38% on Te (38% on Te2) and 17% on Se; and the lowest mode of the waves that double the cell, at the zone-boundary point q = (1, 0, 0), is 33 cm⁻¹, moving the atoms mostly along c, with 45% of its kinetic energy on Sr (23% on Sr1 and 23% on Sr2), 35% on Te (35% on Te2) and 20% on Se. Under 40 cm⁻¹ the fit can be off by tens of cm⁻¹, and can hide a weak instability. A mode can be low because its atoms are heavy, so these shares needn't show which atom is held most loosely.", "A separate calculation of its harmonic spectrum, by frozen waves, found no imaginary mode at its own wavevectors."]}, "run_times": {"this_property": ["Drawing of randomly displaced supercells: 2 s on 4 vCPUs (AMD EPYC).", "r²SCAN+rVV10 single point, 122 runs: from 9 s (48 atoms, 4 k-points) to 38 s (60 atoms, 4 k-points) on 16 vCPUs, summing to 36 min.", "r²SCAN DFPT permittivity and Born charges with their ground state (12 atoms, 36 k-points, further k-points of its own for the field's response): 72 s on 16 vCPUs (AMD EPYC).", "phono3py and FourPhonon, phonon Boltzmann transport with three-phonon scattering and randomly sampled four-phonon processes, after a fit of force constants to given forces (12 atoms, 630 three-phonon q-points): 5.7 min on 16 vCPUs (AMD EPYC).", "Together these used 11 vCPU-hours."]}}